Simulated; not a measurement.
{"formula": "ZnInON", "space_group": "Pmc2_1", "property": "lattice thermal conductivity", "of": {"temperature_K": 600}, "method": {"name": "the phonons' Boltzmann equation with three-phonon, four-phonon and isotope scattering, and wave-like tunnelling between branches, on forces from r²SCAN", "program": "The DFT code, phono3py 4.13 and FourPhonon 1.3, with our own scripts for the force constants", "known_error": "In our test of r²SCAN near 300 K on 7 crystals with such strongly damped phonons, it was typically a factor of 1.4 from the measured value, and mostly too low."}, "notes": ["The crystal is taken as perfectly ordered, and any mixing of its elements on one kind of site, as in a solid solution, would usually lower the conductivity, and greatly if their masses differ widely.", "The conductivity is a mean over directions, for the perfect lattice as it is at 0 K, whether or not that survives to this temperature.", "The force constants were fitted to the forces in 178 randomly displaced supercells, with Born charges found by perturbation theory with r²SCAN.", "The strongest bonds set the cubic forces' share, which says little of a loosely held atom.", "The carriers' medians are weighted by the heat that each mode carries, and that of the free path needn't be the product of the other two. These medians follow whichever modes still carry the heat, so more scattering can raise them.", "Branches are counted from the lowest at each wavevector.", "The phonons' mesh has 1,215 wavevectors, and a listed mode's share of the heat is that of all its equivalent wavevectors together. The modes nearest Γ also stand for the longer waves that the mesh misses, so their shares, and those of the lowest frequencies, depend on the mesh. The four-phonon rates are sampled at random, so the lifetime and share of a mode that is scattered mostly that way can be far off.", "Tunnelling between branches is in the conductivity, and is left out of the shares of the heat and of the medians.", "Wavevectors q are in the reciprocal axes of the conventional cell.", "The remaining notes are on the crystal's structure and ground state.", "The gap of an oxide of Zn, Cd, In or tetravalent Sn in r²SCAN is often half the real one."], "caution": "Some of these results are doubtful; see the notes after them.", "structure": {"cell": {"a": 3.48, "b": 5.803, "c": 5.474}, "sites": [["Zn", "2a", 0, 0.1532, 0], ["In", "2b", 0.5, 0.3176, 0.4899], ["O", "2b", 0.5, 0.3267, 0.8824], ["N", "2a", 0, 0.1616, 0.3601]], "relaxed_in": "r²SCAN", "starting_structure": "a calculated one from the Open Quantum Materials Database"}, "values": {"conductivity_W_per_m_K": 7.4, "conductivity_by_axis_W_per_m_K": {"a": 7.7, "b": 6.3, "c": 8.1}, "isotopically_pure_conductivity_W_per_m_K": 7.4, "conductivity_in_100_nm_grains_W_per_m_K": 4.5, "conductivity_by_axis_within_one_100_nm_grain_W_per_m_K": {"a": 5.0, "b": 3.8, "c": 4.8}, "frequency_below_which_heat_is_carried_in_100_nm_grains_cm-1": {"50%": 78, "90%": 164}, "percent_of_heat_by_the_lowest_three_branches_in_100_nm_grains": 61, "lattice_thermal_diffusivity_mm2_per_s": 2.6, "isochoric_heat_capacity_MJ_per_m3_K": 2.81, "heat_carriers": {"median_free_path_nm": 45, "median_speed_km_per_s": 2.5, "median_lifetime_ps": 15, "percent_of_heat_capacity_that_carries_half_the_heat": 0.73}, "frequency_below_which_heat_is_carried_cm-1": {"50%": 51, "90%": 138}, "percent_of_heat_by_frequency_cm-1": {"0 to 20": 8, "20 to 40": 25, "40 to 60": 21, "60 to 80": 14, "80 to 100": 10, "100 to 120": 7, "120 to 140": 5, "140 to 160": 3, "160 to 180": 1, "180 to 200": 1, "over 200": 5}, "percent_of_heat_by_branch": {"1": 25, "2": 27, "3": 23, "4": 6, "5": 4, "6": 3, "7 to 24": 12}, "modes_that_carry_the_most_heat": [{"branch": 3, "at": "q = (0, 0, 1/9)", "equivalent_wavevectors": 2, "frequency_cm-1": 41, "speed_km_per_s": 6.0, "lifetime_ps": 65, "percent_of_heat": 3.9}, {"branch": 3, "at": "q = (1/15, 0, 0)", "equivalent_wavevectors": 2, "frequency_cm-1": 37, "speed_km_per_s": 5.7, "lifetime_ps": 60, "percent_of_heat": 3.0}, {"branch": 3, "at": "q = (0, 1/9, 0)", "equivalent_wavevectors": 2, "frequency_cm-1": 34, "speed_km_per_s": 5.2, "lifetime_ps": 55, "percent_of_heat": 2.4}, {"branch": 3, "at": "q = (0, 1/9, 1/9)", "equivalent_wavevectors": 4, "frequency_cm-1": 50, "speed_km_per_s": 5.2, "lifetime_ps": 28, "percent_of_heat": 2.1}, {"branch": 2, "at": "q = (1/15, 1/9, 1/9)", "equivalent_wavevectors": 8, "frequency_cm-1": 30, "speed_km_per_s": 2.9, "lifetime_ps": 50, "percent_of_heat": 2.0}, {"branch": 2, "at": "q = (0, 0, 1/9)", "equivalent_wavevectors": 2, "frequency_cm-1": 17, "speed_km_per_s": 2.5, "lifetime_ps": 190, "percent_of_heat": 2.0}, {"branch": 1, "at": "q = (1/15, 1/9, 1/9)", "equivalent_wavevectors": 8, "frequency_cm-1": 29, "speed_km_per_s": 2.6, "lifetime_ps": 61, "percent_of_heat": 2.0}, {"branch": 2, "at": "q = (0, 1/9, 1/9)", "equivalent_wavevectors": 4, "frequency_cm-1": 27, "speed_km_per_s": 3.1, "lifetime_ps": 73, "percent_of_heat": 1.9}], "heat_capacity_weighted_anharmonic_linewidth_percent_of_frequency": 4.1, "cubic_forces_at_classical_thermal_displacements_percent_of_harmonic": 28, "four_phonon_percent_of_heat_carrying_phonons_scattering": 16, "tunnelling_percent_of_conductivity": 3}, "ground_state": {"method": "r²SCAN", "program": "dft", "energy_above_hull_meV_per_atom": 58, "magnetic_order": "none"}, "notes_on_the_results": {"notes": ["The conductivity would be 20% higher without four-phonon scattering, and 1% lower in the relaxation-time approximation.", "Our own correction for the longest sound waves, which phono3py's mesh samples poorly, gives 14% of the conductivity.", "The grains' walls are taken to scatter every phonon. The conductivity in grains includes 0.22 W/(m K) of tunnelling, which was calculated again with the walls' scattering added to the modes' widths. The values by axis within one grain include tunnelling.", "By the fitted force constants, the lowest optical mode at Γ is 72 cm⁻¹, moving the atoms mostly along a, with 91% of its kinetic energy on In; and the lowest mode of the waves that double the cell, at q = (0, 1/2, 0), is 55 cm⁻¹, moving the atoms mostly along a, with 61% of its kinetic energy on In and 29% on Zn. A mode can be low because its atoms are heavy, so these shares needn't show which atom is held most loosely.", "At 600 K its phonons are strongly damped. Heat then also shifts their frequencies, which is left out, and can change the value by a third or more.", "A separate calculation of its harmonic spectrum, by frozen waves, found no imaginary mode at its own wavevectors."]}, "run_times": {"this_property": ["Drawing of randomly displaced supercells: 2 s on 4 vCPUs (AMD EPYC).", "r²SCAN single point, 182 runs: from 8 s (24 atoms, 48 k-points) to 36 s (40 atoms, 80 k-points) on 16 vCPUs, summing to 44 min.", "r²SCAN DFPT permittivity and Born charges with their ground state (8 atoms, 350 k-points, further k-points of its own for the field's response): 31 s on 16 vCPUs (AMD EPYC).", "phono3py and FourPhonon, phonon Boltzmann transport with three-phonon scattering and randomly sampled four-phonon processes, after a fit of force constants to given forces (8 atoms, 1,215 three-phonon q-points): 3.0 min on 16 vCPUs (Intel Xeon).", "Together these used 13 vCPU-hours."]}}